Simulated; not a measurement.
{"formula": "Ca3Pd9B2Bi", "space_group": "P-3m1", "property": "optical response and colour of a metal", "method": {"name": "r²SCAN", "program": "dft", "known_error": "In our tests on 21 metals, its reflectance near 633 nm missed the measured one by 4 percentage points in the median, but by 19 to 28 in copper, TiN and AuAl₂, and in an earlier test by 38 in VN."}, "notes": ["The spectrum is that of independent particles, without local fields or spin–orbit coupling. The free electrons' damping isn't calculated, but taken as 0.1 eV. The transitions between bands are smeared by 0.1 eV, and their lifetimes, which would smooth peaks and dips, are left out.", "A reflectance is a flat surface's at normal incidence, and the colour is that of its mirror reflection in daylight. They and ε are means over polarisations. The film is free-standing and has that mean ε, and the sunlight is AM1.5G. The sphere is far smaller than the wavelength, and a value for a range is a mean over photon energy.", "The lowest plasmon is taken as the first energy at which ε₁ rises through zero with an ε₂ under 2, or under 5 if that zero is sharp."], "values": {"unscreened_plasma_energy_of_free_electrons_eV": 2.08, "least_unscreened_plasma_energy_over_polarisations_eV": 2.01, "polarisation_of_plasmon_and_onset": "none, as they are those of the mean ε", "lowest_plasmon_eV": null, "interband_onset_eV": null, "reflectance_percent": {"450 nm": 47, "550 nm": 56, "633 nm": 57, "650 nm": 58}, "permittivity_at_633_nm": {"ε1": -4.9, "ε2": 17}, "interband_ε2": {"0.5 eV": 76, "0.75 eV": 61, "1 eV": 41, "1.25 eV": 30, "1.5 eV": 22, "2 eV": 16, "3 eV": 7.9, "5 eV": 4.9}, "plasmonic_quality_−ε1/ε2_at_633_nm": 0.29, "colour_CIELAB": {"L*": 79, "a*": -2, "b*": 9, "C*": 9}, "sunlight_absorbed_by_an_opaque_piece_percent": 42, "daylight_through_a_10_nm_film_percent": 31, "width_of_hyperbolic_range_eV": 0.0, "absorption_of_a_small_sphere_in_water_um2_per_um3": {"400 to 700 nm": 24, "700 to 1350 nm": 5.6}, "mean_interband_ε2_from_800_to_2500_nm": 44}, "structure": {"cell": {"a": 5.854, "c": 9.217}, "sites": [["Ca", "1a", 0, 0, 0], ["Ca", "2d", "1/3", "2/3", 0.3485], ["Pd", "3e", 0.5, 0, 0], ["Pd", "6i", 0.1658, 0.8342, 0.7365], ["B", "2d", "1/3", "2/3", 0.8604], ["Bi", "1b", 0, 0, 0.5]], "relaxed_in": "r²SCAN", "starting_structure": "a calculated one from the Alexandria database"}, "ground_state": {"method": "r²SCAN", "program": "dft", "energy_above_hull_meV_per_atom": 78, "magnetic_order": "none"}, "notes_on_the_results": {"notes": ["The free electrons' plasma energy is 2.08 eV (2.1 across c and 2.0 along c). The mean ε₁ first rises through zero at 0.19 eV, but with an ε₂ of 66 that is too damped to count as a plasmon. The mean ε has no plasmon up to 24 eV.", "Up to 8 eV, the mean ε₂ of the transitions between bands has a local peak of 76 at 0.6 eV. It is already over 1 at 0.3 eV, the lowest energy that is looked at, so no onset is given.", "At 633 nm, depending on the polarisation, it reflects 59% across c and 54% along c, a contrast of 5 points.", "The absorption of a small sphere of it in water has no strong, clear peak between 0.5 and 5 eV, but rises to 63 μm² per μm³ by 5 eV. The sphere's plasmon needs ε₁ near −3.5 and a small ε₂.", "From 3.78 eV to 4.96 eV, ε₁ is negative for one polarisation and positive for another, and that is the widest of several such stretches. But to count as hyperbolic it has to be larger in size than ε₂ in both, and no such range is 0.05 eV wide. Within that stretch it comes nearest at 4.56 eV, where ε is 0.84 + 5.2i across c and −0.47 + 6.0i along c."]}, "run_times": {"this_property": ["r²SCAN single point with independent-particle optics (15 atoms, 288 k-points, 247 bands, k·p interpolation between the k-points): 7.3 min on 4 vCPUs (Intel Xeon)."]}}